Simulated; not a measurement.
{"formula": "CeSn3", "space_group": "Pm-3m", "property": "relaxed structure and ground state", "method": {"name": "LDA", "program": "dft", "in_general": "The crystal is relaxed with density functional theory in a plane-wave PAW code, using LDA, the local density approximation, with spin. DFT starts from a learned potential's guess (PET-MAD or PET-OMat) where that lies near the starting structure, and from the starting structure too where the guess goes far. A few collinear magnetic orders are tried wherever a moment survives, and the relaxation keeps the starting symmetry unless such an order lowers it. All this is at 0 K, for perfectly ordered crystals, without zero-point energy, spin–orbit coupling, a Hubbard U or long-range dispersion forces.", "caveats": ["Its PAW files were made for PBE, and in tests two programs' LDA formation energies typically differed by 0.01 eV per atom, and by 0.02 in oxides."]}, "notes": ["Ce's 4f electrons are in the valence. Functionals often place such levels poorly, and we haven't tested LDA on them.", "This is the lowest state found from five collinear starts."], "values": {"volume_Å3_per_atom": 24.36, "density_g_per_cm3": 8.46, "formation_energy_eV_per_atom": -0.568, "band_gap_eV": 0.0, "magnetic_order": "none"}, "structure": {"cell": {"a": 4.601}, "sites": [["Ce", "1a", 0, 0, 0], ["Sn", "3c", 0, 0.5, 0.5]], "relaxed_in": "LDA", "starting_structure": "a measured one from the Crystallography Open Database", "before_relaxation": {"space_group": "Pm-3m", "cell": {"a": 4.711}, "sites": [["Ce", "1a", 0, 0, 0], ["Sn", "3c", 0, 0.5, 0.5]]}}, "measured": ["Measured at an unlisted temperature: a = 4.711 Å (Wyckoff, The Structure of Crystals, supplement to the second edition, 1935; COD 5910151). Cells that old were often given in kX units, and so may be 0.2% too short. The relaxed volume is 6.8% smaller."], "notes_on_the_results": {"notes": ["Relaxed CeSn₃: space group Pm-3m, 4 atoms in the primitive cell, 24.36 Å³ per atom, 8.46 g/cm³", "Neighbours: Ce has 12 Sn at 3.25 Å [cuboctahedron]. Sn has 4 Ce at 3.25 Å and 8 Sn at 3.25 Å [cuboctahedron].", "Formation energy: −0.568 eV per atom, from fcc Ce (space group Fm-3m) and white Sn (space group I4_1/amd; LDA puts this form 18 meV per atom lower than grey Sn).", "Magnetism: no moments.", "Band gap (LDA): none, so it is a metal. The density of states at the Fermi level, averaged over about 0.1 eV, is 1.26 per eV per atom."]}, "run_times": {"this_calculation": ["LDA single point, 8 runs: from 4 s (4 atoms, 432 k-points, light settings) to 2.2 min (8 atoms, 250 k-points, spin-polarised, light settings) on 4 vCPUs (Intel Xeon), summing to 5.2 min.", "LDA single point (8 atoms, 250 k-points, spin-polarised, light settings): 67 s on 16 vCPUs (Intel Xeon).", "LDA relaxation, 4 runs (4 atoms, 4 steps): from 14 s (500 k-points) to 3.3 min (2,000 k-points, spin-polarised) on 4 vCPUs (Intel Xeon), summing to 6.6 min.", "LDA single point with band energies (4 atoms, 500 k-points, bands at 91 k-points): 13 s on 4 vCPUs (Intel Xeon).", "Together these used 66 vCPU-minutes."]}}